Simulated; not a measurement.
{"formula": "AgZn2GaSe4", "space_group": "I-42m", "property": "effective masses", "method": {"name": "r²SCAN without spin–orbit coupling or phonons, as the bare bands' conductivity masses, averaged over each edge's carriers at 300 K", "program": "The DFT code and BoltzTraP2 26.3.1", "known_error": "In our tests against HSE06 with spin–orbit coupling, r²SCAN's mean masses were 8% off for the electrons of 12 semiconductors and 13% off for the holes of nine, which were mostly too light."}, "notes": ["A carrier's mass is the harmonic mean over directions.", "The distance to the next band is the least at one k-point, among the states within 0.1 eV of the edge.", "The remaining notes are on the crystal's structure and ground state.", "r²SCAN puts Cu's and Ag's filled d levels too high, so such a compound's gap is typically 0.6 to 1.1 eV too narrow, and can close."], "caution": "The crystal's structure or ground state is in some doubt; see the notes after the results.", "values": {"electron_mass_mₑ": 0.12, "electron_masses_by_direction_mₑ": {"in the ab plane": 0.12, "along c": 0.12}, "electron_density_of_states_mass_mₑ": 0.12, "effective_density_of_conduction_states_at_300_K_per_cm3": 1e+18, "conduction_bottom_at": "Γ", "distance_to_the_next_conduction_band_eV": 1.76, "hole_mass_mₑ": 0.81, "hole_masses_by_direction_mₑ": {"in the ab plane": 0.83, "along c": 0.78}, "hole_density_of_states_mass_mₑ": 1.2, "effective_density_of_valence_states_at_300_K_per_cm3": 3.5e+19, "valence_top_at": "Γ", "distance_to_the_next_valence_band_eV": 0.0}, "structure": {"cell": {"a": 5.824, "c": 11.213}, "sites": [["Ag", "2a", 0, 0, 0], ["Zn", "4d", 0, 0.5, 0.25], ["Ga", "2b", 0, 0, 0.5], ["Se", "8i", 0.2346, 0.2346, 0.3707]], "relaxed_in": "r²SCAN", "starting_structure": "a calculated one from the Materials Project"}, "ground_state": {"method": "r²SCAN", "program": "dft", "energy_above_hull_meV_per_atom": 9, "magnetic_order": "none"}, "notes_on_the_results": {"notes": ["The remaining notes are on the crystal's structure and ground state.", "Learned potentials relaxed some other structures of this formula and put them higher, and DFT didn't calculate them, so one may still be lower."]}, "run_times": {"this_property": ["r²SCAN single point with band energies (8 atoms, 75 k-points, bands at 30 k-points): 25 s on 4 vCPUs (Intel Xeon).", "r²SCAN single point with band energies, 5 runs (8 atoms, 75 k-points): from 10 s (bands at 156 k-points) to 32 s (bands at 320 k-points) on 16 vCPUs, summing to 1.7 min.", "BoltzTraP2, band interpolation and Boltzmann transport (8 atoms, 4 bands, 667 irreducible k-points): 14 s on 4 vCPUs (Intel Xeon).", "Together these used 29 vCPU-minutes."]}}